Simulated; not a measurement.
{"defect": "a vacancy of O", "place": "3.9 Å from the electrode's outer plane at interface 1, in the monoclinic HfO₂", "stack": "monoclinic HfO₂(010) between W(110) electrodes with 5.6 more O per nm²", "series": ["A vacancy of O (3-fold in the interior), in a stack of monoclinic HfO₂(010) between W(110) electrodes with 5.6 more O per nm², by its depth"], "model": "The clean cell has 255 atoms and an area of 107 Å², with sides of 10.6 and 10.2 Å. It repeats the electrode and the oxide with no vacuum, so it's a shorted capacitor with two interfaces, whose outer planes of metal are 21.5 Å apart. The electrode is 5 atomic planes of bcc W(110). It's strained by +1.9% and −1.6% in the plane, to fit the oxide, which has r²SCAN's lattice. The oxide has 6 O atoms beyond its formula for each interface. From interface 1 to 2, its planes of 8 cations have 14, 16, 16, 16, 16, 16, 16 and 14 O atoms before, between and after them. The learned potential PET-MAD annealed its faces from 2200 K, with springs that kept the electrode whole and the layers from mixing. r²SCAN took the lowest of 3 such stacks, tried 28 local disturbances on it (none of the last round lowered it by over 0.06 eV), and relaxed its atoms and period. It is one model, and a real interface has many structures.", "method": "Plane-wave PAW DFT, with waves that fade out about a cutoff of 510 eV and end at 561, a shifted 2×2×1 k-mesh and 0.2 eV of Gaussian smearing, extrapolated to none. The meta-GGA r²SCAN and the screened hybrid HSE06 each relaxed all the atoms, and the meta-GGA LAK is a single point on r²SCAN's structures. Each functional's last run had a search for lower electronic states, and a free spin unless a note says otherwise. A hybrid gives the oxide the widest gap of these, and is the least suited to the metal. The learned potential PET-MAD relaxed 9 starts at this site. r²SCAN relaxed 3 of the resulting forms and the unrelaxed site, and then the lowest with its ions moved as for a higher and a lower charge. HSE06 began from r²SCAN's lowest, from any near rival of another charge, from the unrelaxed site, and with those moves if a level lay near the Fermi level. Before r²SCAN's lowest form was chosen, another learned potential relaxed 64 distortions of the best so far, and r²SCAN relaxed 1 of the new forms that it gave. The lattice is the clean stack's. Every formation energy includes r²SCAN's step to a 4×4×1 mesh, which is −0.04 eV. The oxide's band edges are its bulk's in the same functional, lined up by the potential at its inner atoms. The cell is neutral, so any charge on the defect comes from the electrodes, whose Fermi level sets it. Every value is for this cell's 9.4 × 10¹³ defects per cm², with no correction to a lone defect. Inside the oxide that density favours smaller charges, lowers a positive defect's levels and raises a negative one's. No value has vibrations or temperature.", "known_errors": "Against 10 measured barriers for electrons, in stacks with stoichiometric interfaces, HSE06 was 1.34 eV off on average (42% of their size), mostly too low. That failed our check, as it did no better between like cases than predicting no change. Against 8 measured barriers for electrons, in stacks with oxidised interfaces, HSE06 was 0.80 eV off on average (25% of their size), mostly too low. That failed our check, as it did no better between like cases than predicting no change. A defect's shift of the barrier had the measured sign in 9 of 9 cases in HSE06, as a median over sites, though 7 of those medians were under 0.1 eV. No formation energy or size of a shift was checked. Where this model's barriers differ from a real gate's, a defect inside the oxide can take another charge there, and its energy differs by about its charge times that. In r²SCAN, doubling the cell's area (at one k-point) lowered the formation energies of charged defects inside the oxide by 0.07 to 0.21 eV in HfO₂ (four cases, averaging 3.5% of their mean size) and by 0.4 to 0.5 eV in SiO₂ (three, 23%). It moved two in amorphous Al₂O₃ by −0.1 and +0.7 eV, the second of which had rebuilt the small cell's glass, and two at an interface by up to 0.06 eV. A harder search, from other random starts, agreed within 0.02 eV in 22 of 23 sampled cases, and lowered one O vacancy in a glass by 1.4 eV (23%). Both used only PET-MAD. Further starts from another learned potential lowered 5 of 50 cases by over 0.1 eV, by a median of 0.4 eV (19%) and up to 4.8, and the method says whether this case had those. No search annealed, so a lower form can still be missed, above all in a glass.", "notes": ["In HSE06 and r²SCAN the bonding also changed over 5 Å from the defect (W1–O238, Hf86–O246 and W62–O246), which is particular to this model, and the bands' shifts include that dipole. Atoms there moved by up to 0.8 Å, so in another cell the energy could differ by half an eV or more.", "The barrier's shift is this form's, and not the defect's in general. In r²SCAN another form, in which no atom has left its site, is 0.09 eV higher, and at this cell's density shifts it by −0.06 eV instead of +0.11."], "conventions": "A formation energy exchanges atoms with O₂ molecules. Edges and peaks count from the Fermi level, and the near atoms' places from the defect, with z rising through the oxide from interface 1 to 2. The barrier runs from the Fermi level to the oxide's conduction edge, and HSE06's is for its own relaxed stack. The bands' shift fades towards a far electrode because the two are shorted. The barrier's shift follows that of the bands back to the nearer interface, and a positive one raises the electrode's effective work function. A peak is one in the density of Kohn–Sham states on the oxide's atoms near the defect, between −5 and +2.8 eV, and isn't a charge transition level. An orbital of both spins that lay wholly on those atoms would count as two states. The energy of moving this site's O atom elsewhere is the vacancy's formation energy plus that of the O in its new place, in a separate cell with r²SCAN's structure, so the two don't interact. A negative scavenging energy means that the electrode's interior would take it. An O that is added at the interface often takes another's site and pushes that one along it or into the oxide, so its energy depends on this model's structure.", "the_site_in_the_clean_stack_in_r²SCAN": [{"atom": "O93", "bonds_angstrom": ["Hf 2.01", "Hf 2.07", "Hf 2.13"], "bader_charge": -1.34}], "formation_energy_eV": {"HSE06": 5.59, "LAK": 5.88, "r²SCAN": 5.84}, "scavenging_energies_eV": {"between the electrode's inner atoms": {"HSE06": 6.15, "LAK": 6.54, "r²SCAN": 6.0}}, "moving_its_O_to_the_nearer_interface_eV": {"HSE06": 1.81, "LAK": 1.97, "r²SCAN": 1.78}, "electron_barrier_of_the_clean_interface_eV": {"HSE06": 1.43, "LAK": 1.19, "r²SCAN": 1.08}, "shift_of_that_barrier_eV": {"HSE06": -0.13, "LAK": 0.12, "r²SCAN": 0.11}, "agreement_of_the_functionals": {"formation_energy": "the same sign in all, with a spread of 0.29 eV, or 5% of its mean size", "shift_of_the_barrier": "opposite signs, with a spread of 0.25 eV, or 208% of its mean size"}, "relaxed_structure": {"HSE06": {"bonds_angstrom": {"Hf109": {"O125": 2.04, "O117": 2.04, "O102": 2.09, "O120": 2.11, "O99": 2.13, "O105": 2.14}, "Hf85": {"O82": 1.9, "O247": 1.96, "O83": 2.03, "O97": 2.11, "O100": 2.27}, "Hf88": {"O79": 1.97, "O247": 2.0, "O80": 2.06, "O104": 2.11, "O98": 2.21, "O102": 2.68}}, "distances_across_the_vacancy_angstrom": {"Hf85–Hf88": {"now": 3.79, "clean": 3.28}, "Hf109–Hf88": {"now": 4.27, "clean": 3.46}, "Hf109–Hf85": {"now": 4.15, "clean": 3.88}}, "new_bonds_between_host_atoms_angstrom": {"W1–O238": 2.37, "Hf86–O246": 2.1}, "broken_bonds_angstrom": {"W62–O246": 2.91, "W68–O80": 3.18, "W72–O79": 3.3}, "largest_move_of_a_host_atom_angstrom": {"within 5 Å": 0.99, "beyond": 0.76}, "near_atoms_angstrom": {"O247": [0.85, -0.28, -1.59], "Hf109": [-0.96, 1.05, 1.59], "O102": [0.53, 2.05, 0.52], "Hf85": [-0.11, -1.93, -1.17], "O105": [-2.27, -0.26, 0.53], "O117": [-0.83, -0.77, 2.5], "Hf88": [2.35, 0.96, -1.11], "O104": [2.73, -0.13, 0.67], "O100": [1.27, -2.63, 0.5], "O99": [-2.05, 2.24, 0.21], "O97": [-1.29, -2.75, 0.38], "O79": [1.24, 2.4, -1.86], "O81": [-2.12, 0.46, -2.51], "Hf87": [-0.48, 3.16, -1.0], "O120": [0.38, 1.86, 3.01], "Hf89": [-3.49, 0.81, -0.72], "Hf112": [2.65, -1.77, 1.91], "O83": [-1.72, -2.69, -2.15], "O82": [1.03, -3.24, -1.94], "O98": [3.32, 2.37, 0.29], "O125": [-2.27, 1.82, 2.95], "O80": [3.94, 1.69, -2.19]}}, "r²SCAN": {"bonds_angstrom": {"Hf109": {"O117": 2.04, "O125": 2.06, "O102": 2.09, "O120": 2.09, "O105": 2.12, "O99": 2.12}, "Hf85": {"O82": 1.91, "O247": 1.95, "O83": 2.05, "O97": 2.1, "O100": 2.29}, "Hf88": {"O79": 1.96, "O247": 1.99, "O80": 2.05, "O104": 2.1, "O98": 2.18, "O102": 2.61}}, "distances_across_the_vacancy_angstrom": {"Hf85–Hf88": {"now": 3.81, "clean": 3.29}, "Hf109–Hf88": {"now": 4.26, "clean": 3.46}, "Hf109–Hf85": {"now": 4.2, "clean": 3.88}}, "new_bonds_between_host_atoms_angstrom": {"O81–Hf87": 2.17, "Hf86–O246": 2.31}, "broken_bonds_angstrom": {"W63–O81": 3.25, "W67–O81": 3.4, "W68–O80": 3.21, "W72–O79": 3.26}, "largest_move_of_a_host_atom_angstrom": {"within 5 Å": 1.23, "beyond": 0.49}}}, "other_minima_without_the_electronic_search": {"HSE06": [{"eV_higher": 0.05}, {"eV_higher": 0.79}], "r²SCAN": [{"eV_higher": 0.09}, {"eV_higher": 0.83}]}, "electrons": {"HSE06": {"oxide_edges_nearest_the_defect_in_the_clean_stack_eV": {"valence": -4.2, "conduction": 1.48}, "those_edges_as_the_layer_of_defects_shifts_them_eV": {"valence": -4.22, "conduction": 1.46}, "peaks_that_it_adds_in_that_gap": "none found", "bader_electrons_gained_by_the_electrode": 0.97, "bader_charges": {"Hf109": 2.73, "Hf85": 2.57, "Hf88": 2.55}, "their_changes_from_the_clean_stack": {"Hf109": -0.04, "Hf85": -0.04, "Hf88": -0.2}, "spin_on_the_near_atoms_muB": 0.0, "shift_of_the_oxide's_bands_eV_by_distance_from_that_interface": {"5 Å": -0.04, "8 Å": -0.09, "11 Å": -0.1, "15 Å": -0.09, "18 Å": -0.07}}, "LAK": {"oxide_edges_nearest_the_defect_in_the_clean_stack_eV": {"valence": -3.57, "conduction": 1.24}, "those_edges_as_the_layer_of_defects_shifts_them_eV": {"valence": -3.43, "conduction": 1.37}, "peaks_that_it_adds_in_that_gap": "none found", "bader_electrons_gained_by_the_electrode": 1.11, "bader_charges": {"Hf109": 2.74, "Hf85": 2.56, "Hf88": 2.6}, "their_changes_from_the_clean_stack": {"Hf109": -0.04, "Hf85": -0.07, "Hf88": -0.15}, "spin_on_the_near_atoms_muB": 0.0, "shift_of_the_oxide's_bands_eV_by_distance_from_that_interface": {"5 Å": 0.13, "9 Å": 0.07, "12 Å": 0.03, "15 Å": 0.01, "18 Å": -0.01}}, "r²SCAN": {"oxide_edges_nearest_the_defect_in_the_clean_stack_eV": {"valence": -3.46, "conduction": 1.13}, "those_edges_as_the_layer_of_defects_shifts_them_eV": {"valence": -3.34, "conduction": 1.25}, "peaks_that_it_adds_in_that_gap": "none found", "bader_electrons_gained_by_the_electrode": 1.06, "bader_charges": {"Hf109": 2.69, "Hf85": 2.51, "Hf88": 2.55}, "their_changes_from_the_clean_stack": {"Hf109": -0.04, "Hf85": -0.06, "Hf88": -0.16}, "spin_on_the_near_atoms_muB": 0.0, "shift_of_the_oxide's_bands_eV_by_distance_from_that_interface": {"5 Å": 0.12, "9 Å": 0.07, "12 Å": 0.03, "15 Å": 0.0, "18 Å": -0.01}}}, "run_times": ["search of the defect's forms with the learned potential PET-MAD, 3 runs (254 to 256 atoms): 158 to 337 s each on 16 vCPUs (AMD EPYC, Intel Xeon).", "relaxation with r²SCAN, 14 runs (255 to 256 atoms): 265 to 923 s each on 16 vCPUs (AMD EPYC, Intel Xeon).", "single point with r²SCAN, 9 runs (254 to 256 atoms): 250 to 2,359 s each on 32 vCPUs (AMD EPYC, Intel Xeon).", "relaxation with r²SCAN, 7 runs (254 atoms): 533 to 1,221 s each on 32 vCPUs (AMD EPYC, Intel Xeon).", "relaxations with a learned potential, and not DFT, 3 runs (254 to 256 atoms): 8 to 18 s each on one shared H100.", "single point with HSE06, 6 runs (254 to 256 atoms): 211 to 278 s each on one H200.", "relaxation with HSE06, 5 runs (254 to 255 atoms): 44 to 97 s each on one H200.", "single point with LAK, 5 runs (254 to 256 atoms): 1,233 to 3,018 s each on 32 vCPUs (AMD EPYC, Intel Xeon).", "survey of an interstitial's places with the learned potential PET-MAD, 2 runs (256 atoms): 121 to 196 s each on 16 vCPUs (AMD EPYC).", "single point with PBEsol, 3 runs (255 to 256 atoms): 559 to 1,747 s each on 32 vCPUs (AMD EPYC, Intel Xeon)."]}